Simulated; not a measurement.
{"formula": "MgAg4Zn8", "space_group": "Pmm2", "property": "orbital make-up of the electronic states", "method": {"name": "r²SCAN, with Löwdin's projections of the states", "program": "our DFT code", "known_error": "In our tests on 61 crystals, our DFT code and VASP agreed within 0.05 eV on a centre and 1 point on a share nine times in ten, but another choice of orbitals often changes a share by 10 to 60% of itself, and typically moves a centre by 0.1 eV, or by 0.3 for an early metal's d and 0.7 for a metal's p."}, "notes": ["Our DFT code projects the states on free atoms' orbitals, made orthogonal by Löwdin's method, and our own script averages over energy, so counts and shares are approximate.", "A shell's centre is the mean energy of the middle 80% of its filled states, over all its element's atoms, and its marks are the means around their 10% and 90% points. Its count includes its share of the bonds, so a formally empty shell has one too.", "In our tests against measurement (in arXiv:1505.05245 and arXiv:2007.11150), r²SCAN put the d states of Zn and Cd 1.6 to 3.2 eV too high.", "Energies are from the Fermi level, and states are counted down to −12 eV, or −17 for Zn 3d. A shell may have gaps between its marks, so its centre is a mean and needn't be a level. Weight in a distant band can pull a mark far out, and the centre too.", "Densities of states are of both spins, and are converged to about 5%, except beside narrow peaks and in dips. Those at the Fermi level are averaged over about 0.1 eV, so beside a steep edge they take in its tail."], "caution": "Some of these results are doubtful; see the notes after them.", "structure": {"cell": {"a": 2.845, "b": 4.307, "c": 17.131}, "sites": [["Mg", "1a", 0, 0, 0], ["Ag", "1a", 0, 0, 0.2757], ["Ag", "1b", 0, 0.5, 0.466], ["Ag", "1c", 0.5, 0, 0.7038], ["Ag", "1d", 0.5, 0.5, 0.9035], ["Zn", "1a", 0, 0, 0.5638], ["Zn", "1a", 0, 0, 0.8419], ["Zn", "1b", 0, 0.5, 0.1708], ["Zn", "1b", 0, 0.5, 0.7535], ["Zn", "1c", 0.5, 0, 0.1377], ["Zn", "1c", 0.5, 0, 0.418], ["Zn", "1d", 0.5, 0.5, 0.3234], ["Zn", "1d", 0.5, 0.5, 0.6063]], "relaxed_in": "r²SCAN", "starting_structure": "a calculated one from the Alexandria database"}, "values": {"filled_shells": {"Ag 4d": {"electrons_per_atom": 9.9, "centre_eV": -5.39, "lower_mark_eV": -6.9, "upper_mark_eV": -4.3}, "Zn 3d": {"electrons_per_atom": 10.0, "centre_eV": -7.76, "lower_mark_eV": -8.3, "upper_mark_eV": -7.1}}, "states_at_the_fermi_level_per_eV_per_atom": 0.27, "mean_states_per_eV_per_atom_in_ranges_from_the_fermi_level": {"−1.5 to 0 eV": 0.29, "−0.3 to 0 eV": 0.28, "0 to 0.3 eV": 0.25, "0 to 1.5 eV": 0.22}, "shares_at_the_fermi_level_percent": {"Ag 4d": 4, "Zn 3d": 1, "the rest": 95}, "states_at_the_fermi_level_per_eV_per_atom_of_its_element": {"Ag 4d": 0.038, "Zn 3d": 0.005}}, "ground_state": {"method": "r²SCAN", "program": "our DFT code", "energy_above_hull_meV_per_atom": 76, "magnetic_order": "none"}, "notes_on_the_results": {"notes": ["Within 1.5 eV of the Fermi level the density of states, per eV and atom and averaged over about 0.1 eV, is highest (0.31) at −0.70 eV. Within 1.5 eV of the Fermi level it is lowest (0.19) at +1.10 eV.", "The rest of the states lies in shells that aren't named, such as most elements' outer s, or in no orbital, as between the atoms. At the Fermi level it is so large that the named shells are a poor description. Most metals' empty p shells aren't projected on, so their neighbours' counts and shares take in part of that weight."]}, "run_times": {"this_property": ["Our DFT code, r²SCAN single point with density of states (13 atoms, 288 k-points, 1,380-point k-mesh for the density of states): 95 s on 16 vCPUs (Intel Xeon)."]}}